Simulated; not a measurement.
{"formula": "La2CoSn4", "space_group": "Amm2", "property": "electric field gradients and quadrupole couplings", "method": {"name": "r²SCAN", "program": "dft", "known_error": "In our tests on 74 crystals, none a known magnet or with a U, 83 quadrupole couplings lay typically 10% from the measured ones, but small ones can be far off, and in four salts with nearly degenerate d orbitals Fe's Mössbauer splittings were mostly 1.6 to 3 times too large."}, "notes": ["The gradients are for atoms at rest. Vzz is the tensor's principal value of largest size. A coupling is the size of eQVzz/h, for the isotope's tabulated quadrupole moment Q (Stone, IAEA, INDC(NDS)-0833, 2021). A site's number counts its element's sites in the structure's order.", "Spin–orbit coupling is left out, which can move the gradients at and beside Sn. In our tests it moved some heavy elements' by next to nothing, and Bi's in Bi₂Se₃ by over half.", "The gradients are those of the magnetic state, whose order, uneven filling of the orbitals or slight distortion can give a site a gradient or an asymmetry that the structure's symmetry forbids. Where it makes a site's atoms differ, the largest is given. An NQR line leaves out the hyperfine field of that order, which would split it.", "The remaining notes are on the crystal's structure and ground state.", "r²SCAN puts the magnetic metals Cr, Fe and Co too low in energy beside many of their compounds, so one that has been made can seem unstable, most of all where that element is among its competing phases.", "r²SCAN can give a metal moments that are too large, or that the real one lacks, and can choose the wrong order."], "caution": "Some of these results are doubtful; see the notes after them.", "values": {"sites": {"La1": {"Vzz_1e21_V_per_m2": -2.37, "asymmetry": 0.39, "isotope": "139La", "quadrupole_coupling_size_MHz": 11.8, "highest_NQR_line_MHz": 2.49}, "La2": {"Vzz_1e21_V_per_m2": -2.12, "asymmetry": 0.82, "isotope": "139La", "quadrupole_coupling_size_MHz": 10.6, "highest_NQR_line_MHz": 2.1}, "Co": {"Vzz_1e21_V_per_m2": 3.01, "asymmetry": 0.57, "Vzz_axis": "along b", "isotope": "59Co", "quadrupole_coupling_size_MHz": 30.5, "highest_NQR_line_MHz": 6.33}, "Sn1": {"Vzz_1e21_V_per_m2": 25.5, "asymmetry": 0.68}, "Sn2": {"Vzz_1e21_V_per_m2": -8.16, "asymmetry": 0.97}, "Sn3": {"Vzz_1e21_V_per_m2": -18.1, "asymmetry": 0.23}, "Sn4": {"Vzz_1e21_V_per_m2": 25.7, "asymmetry": 0.49}}}, "structure": {"cell": {"a": 4.536, "b": 4.572, "c": 17.931}, "sites": [["La", "2a", 0, 0, 0], ["La", "2b", 0.5, 0, 0.211], ["Co", "2a", 0, 0, 0.7958], ["Sn", "2a", 0, 0, 0.3623], ["Sn", "2a", 0, 0, 0.6541], ["Sn", "2b", 0.5, 0, 0.551], ["Sn", "2b", 0.5, 0, 0.8605]], "relaxed_in": "r²SCAN", "starting_structure": "a calculated one from the Materials Project"}, "ground_state": {"method": "r²SCAN", "program": "dft", "energy_above_hull_meV_per_atom": 6, "magnetic_order": "antiferromagnetic"}, "notes_on_the_results": {"notes": ["By Löwdin's projections, Co's d orbitals hold 7.91 electrons, and dxy + dx²−y² − (dxz + dyz)/2 − dz² is +0.11, with z along the axis of Vzz. These counts move charge from anions to cations, so they compare only between sites with like neighbours, and to about 0.03 electron. A positive imbalance makes Vzz more positive, but uneven p orbitals, which aren't counted, often outweigh it.", "At La1, La2, Sn1, Sn2, Sn3 and Sn4, a coarser mesh of k-points may change the gradient by up to a quarter, or by 0.04 × 10²¹ V/m² where it is small.", "Where the asymmetry is near 1, Vzz's sign and axis say little.", "The remaining notes are on the crystal's structure and ground state.", "In its magnetic order, a distortion shifts atoms by up to 0.03 Å, which is averaged out in the structure that is given."]}, "run_times": {"this_property": ["r²SCAN single point with electric field gradients, 2 runs (14 atoms, spin-polarised): 1.8 min (252 k-points) and 2.7 min (480 k-points) on 16 vCPUs (AMD EPYC).", "r²SCAN single point (14 atoms, 288 k-points, spin-polarised): 2.6 min on 16 vCPUs (AMD EPYC).", "Together these used 1.9 vCPU-hours."]}}